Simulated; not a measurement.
{"formula": "RbSbS2", "space_group": "P-1", "property": "point defect", "of": {"defect": "Ba on Rb's site", "site": ["Rb", "2i", 0.1702, 0.4361, 0.3466]}, "method": {"name": "HSE06 supercell at one k-point, with the atoms held where r²SCAN+rVV10 left them after a search in PBEsol, and corrected for its size", "program": "VASP 6.6.1, with our DFT code for the band gap and the permittivities, and pydefect 0.10.1 for the correction"}, "notes": ["Charges from +1 to −1 were calculated, in a supercell of 48 atoms whose images lie 10.2 Å apart. There, at one mean-value k-point, away from Γ, VASP relaxed twelve defect structures with PBEsol, and then, with r²SCAN+rVV10, the best at each charge that the defect held. A relaxation stops, often at its first step in the second functional, once it is predicted to gain under 4 meV more in the first or 8 meV in the second, and that gain is counted. One that runs out of steps may have up to 50 meV left. The size correction (after Kumagai and Oba) uses a static permittivity of 6 to 46 by axis. Of two sites it is on the one that is lowest at a charge of +1, by 0.02 eV in PBEsol. Its other charges were started only there, and on another site its levels may differ.", "This Ba has its usual valence at a charge of +1, so at −1 the last electrons may be trapped on the host's atoms beside it. Only the nearest neighbours are listed, so longer bonds may be left out.", "The remaining notes are on the crystal's structure and ground state.", "A measured crystal that otherwise matches it is reported with a distortion to a lower symmetry, which the calculated one lacks.", "The gap in r²SCAN+rVV10 is typically 20 to 30% too narrow, by our tests."], "caution": "Some of these results are doubtful; see the notes after them.", "values": {"host_band_gap_eV": 2.69, "stable_charges": null, "transition_levels": [{"charges": "+1/-1", "above_valence_band_eV": null, "below_conduction_band_eV": null}]}, "structure": {"cell": {"a": 6.45, "b": 6.467, "c": 12.095, "alpha": 101.11, "beta": 99.47, "gamma": 103.97}, "sites": [["Rb", "2i", 0.1702, 0.4361, 0.3466], ["Rb", "2i", 0.2118, 0.8907, 0.0778], ["Sb", "2i", 0.2843, 0.9877, 0.5868], ["Sb", "2i", 0.3051, 0.4161, 0.8463], ["S", "2i", 0.2611, 0.0235, 0.8179], ["S", "2i", 0.2915, 0.3754, 0.6239], ["S", "2i", 0.3056, 0.4226, 0.0922], ["S", "2i", 0.3285, 0.983, 0.3665]], "relaxed_in": "r²SCAN+rVV10", "starting_structure": "a calculated one from the Materials Project"}, "ground_state": {"method": "r²SCAN+rVV10", "program": "our DFT code", "energy_above_hull_meV_per_atom": 0, "magnetic_order": "none"}, "notes_on_the_results": {"notes": ["VASP then ran HSE06 on two of the defect's structures and on the perfect cell, with the atoms held. Those are the states that were stable in r²SCAN or might become so, and the hybrid hasn't tested any other charge. The valence-band top is the perfect cell's highest level, moved by r²SCAN's step from its k-point to the true top, and the gap of 2.7 eV is HSE06's by our DFT code. These values leave out spin–orbit coupling, which hardly changes the ground state's gap.", "The study in r²SCAN has these doubts. At a charge of −1, but for the move of the conduction-band bottom to HSE06's, electrons are bound hardly more deeply than in the perfect crystal, if at all, and may lie on the host. So that charge isn't counted. Whether a charge more negative than 0 is stable isn't known, since that turns on an energy that this method can't give. The hybrid ran only on its structures, so a level beside a charge of −1 isn't settled here either.", "As the Fermi level rises through the gap, the defect's charge seems to go from +1 to −1. (+1/−1) isn't settled: at a charge of 0, the search for a trapped electron found only one that has at most a quarter of its orbital on any one atom, and whose depth this method can't give. Such a carrier can still be a small polaron that one atom shares with its neighbours. By r²SCAN or r²SCAN+rVV10, with the self-interaction taken out, most that we examined had over two thirds of their orbital on seven atoms. Whatever that state's energy, the charges +1 and −1 cross 1.97 eV above the valence-band top and 0.73 eV below the conduction-band bottom, so the donor level is at least that deep. The charge of −1 may not be stable at all, since the state at a charge of 0 may lie lower.", "Counting from the valence-band top, the study from r²SCAN+rVV10's energies, in the same gap, has (+1/−1) unsettled at 1.93 eV. Not all of that study's levels are settled.", "At a charge of +1, it has 7 S at 3.19 to 3.54 Å and 3 Sb at 3.85 to 4.03 Å, where Rb had 7 S at 3.32 to 3.53 Å and 3 Sb at 3.81 to 3.97 Å. At a charge of −1, it has 7 S at 3.16 to 3.39 Å and 3 Sb at 3.89 to 4.03 Å, where Rb had 7 S at 3.32 to 3.53 Å and 3 Sb at 3.81 to 3.97 Å.", "HSE06 often makes so wide a gap too narrow, by a few tenths of an eV or, in the widest, by over 2 eV, so levels may lie further from one edge or both than is given, and one just inside the true gap may be missed.", "The remaining notes are on the crystal's structure and ground state.", "Only estimates put some other structures of this formula higher, so one may still be lower. They rest partly on a stored DFT result in our DFT code's r²SCAN, shifted by a fit to the scale of our DFT code's r²SCAN+rVV10, and partly on a structure that a learned potential relaxed, and DFT didn't."], "on_the_method": {"known_error": "Twenty donors' levels were 0.13 eV from measured ones on average, but the eight deeper than 0.1 eV were 0.3 off and the worst 1.2."}}, "run_times": {"this_property": ["Our DFT code, r²SCAN single point (16 atoms, 24 k-points): 12 s on 4 vCPUs (AMD EPYC).", "Our DFT code, r²SCAN single point (16 atoms, 100 k-points): 13 s on 16 vCPUs (AMD EPYC).", "Our DFT code, r²SCAN single point with band energies, 3 runs (16 atoms, 24 k-points): from 10 s (bands at 15 k-points) to 16 s (bands at 109 k-points) on 16 vCPUs (AMD EPYC), summing to 38 s.", "Our DFT code, HSE06 single point with band energies (16 atoms, 24 k-points, bands at 4 k-points): 2.9 min on 32 vCPUs (Intel Xeon).", "Our DFT code, r²SCAN single point with band energies (16 atoms, 50 k-points, bands at 4 k-points): 7 s on 16 vCPUs (AMD EPYC).", "Our DFT code, r²SCAN DFPT Γ-point phonons, permittivity and Born charges with their ground state (16 atoms, 40 k-points, further k-points of its own for the field's response): 43 s on 16 vCPUs (AMD EPYC).", "Our DFT code, r²SCAN DFPT Γ-point phonons with their ground state (16 atoms, 160 k-points): 4.2 min on 16 vCPUs (Intel Xeon).", "pydefect, finite-size charge corrections, 17 runs: 2 to 3 s each on 4 vCPUs, summing to 37 s.", "Its runs, timed or not, include those on the perfect crystal, and the semilocal search for the defect's structures."]}}